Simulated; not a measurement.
{"subject": "Diffusion of one Sb adatom on Rh(111)", "series": ["Adatoms on Rh(111), in which the adatom changes", "Sb adatoms on metals' close-packed faces, in which the substrate's metal changes"], "substrate": "The cell has Rh₆₄ and one adatom, in 10.69 × 10.69 Å at 60°, and is 22.1 Å high. It was cut from the fcc crystal (a = 3.780 Å in PBEsol), with close-packed rows along x, and its lowest 32 atoms are held. The clean slab was relaxed in each semilocal method, also from one random shake, which found nothing lower by over 0.02 eV. No other reconstruction was tried, whatever the real face does.", "method": {"PBEsol": "Plane-wave PAW in the DFT code, with a cutoff of 420 eV (the middle of a smooth one), 3 × 3 k-points centred on Γ, Gaussian smearing of 0.15 eV extrapolated to zero, and a dipole correction. Sites and saddles were run without spin, unless a test of each found a lower magnetic state. Each site and saddle is converged to 0.03 eV/Å on DFT's own forces, and each saddle's DFT curvature along its path is negative or nearly zero, unless a doubt says otherwise. Forces had an SCF tolerance of 1e-6 eV an atom, which is looser than the default. Each energy had the default, and the program's search for lower electronic states. In a magnetic slab that search keeps the order of the slab's moments.", "r²SCAN+rVV10": "Converged in the same way at its own lattice constant (+0.2%), with a cutoff of 450 eV. Its points began at PBEsol's, and it had no search of its own for other sites or paths.", "RPBE": "Converged in the same way at its own lattice constant (+1.9%), with a cutoff of 420 eV. Its points began at PBEsol's, and it had no search of its own for other sites or paths.", "search": "The learned potential PET-MAD-S v1.6.0, corrected to this case's 11 PBEsol points, proposed the structures. From 6 unlike places it found 2 sites and traced 1 path between sites, and 4 exchanges with one surface atom, of which DFT followed the lowest if it came within about 0.6 eV of the hops. Every energy here is DFT's, but which sites a saddle joins, and the stability of each point in other directions, rest on that corrected potential. An exchange that DFT didn't follow can still end far below the adatom's lowest site.", "left_out": "The energies have no zero-point or thermal part, and no spin–orbit coupling. The cell is neutral, and the surface has no defects but those named."}, "known_errors": ["Against 87 measured barriers on flat faces, mostly of metals, r²SCAN+rVV10's median error is 26% (0.08 eV), more often too high than too low, which misses our mark of 20%. Between cases that share an adatom or a substrate and differ by over 0.1 eV, it has the right order in 169 of 186 pairs, with a mean error of 47% of the mean difference. The measurements have errors too, and those of different laboratories sometimes differ severalfold. On the 67 that all three have, the median errors are 25% in r²SCAN+rVV10, 26% in PBEsol and 19% in RPBE.", "Against 26 measured adsorption energies of metal atoms, nearly all on metals, r²SCAN+rVV10's median error is 26% (0.53 eV; always guessing the measured median gives 15%), and it binds too strongly in 21. That misses our mark of 10%.", "A harder search from other starts, begun on another potential, was made for 24 random cases of this sort. It changed none of 31 barriers by over 0.03 eV, and 2 more had a value in only one of the searches. Rearranged structures are only met by chance, and it met one over 0.1 eV below the usual search's lowest in 1 of those cases. In one its lowest site was 1.6 eV (20%) higher.", "In 15 random cases on flat metals, two more layers with a finer k-mesh and more vacuum changed barriers by a mean of 0.01 eV (2% of their mean size) and at most 0.03 eV, and adsorption energies by a mean of 0.04 eV (1% or less of their mean size) and at most 0.14 eV. In 1 case the larger cell gave no barrier. In one more the two cells' lowest sites were unlike structures, 2.8 eV apart.", "In 11 random cases on flat metals, a wider cell changed barriers by a mean of 0.01 eV (3% of their mean size) and at most 0.07 eV, and adsorption energies by a mean of 0.04 eV (1% of their mean size) and at most 0.11 eV. In one more the two cells' lowest sites were unlike structures, 1.1 eV apart."], "meanings": "An adsorption energy is from the clean slab and the free atom, and is negative where the atom binds. A barrier for hopping is the highest saddle on the lowest route that was found from the adatom's lowest site to a copy of it, less that site's energy. A structure counts as rearranged, and not as a site, if an atom of the slab has left its place, or if the adatom lies over 2 Å below where it would touch the slab from above (by covalent radii).", "doubts": ["Some of these results are doubtful; see the notes after them."], "energies_eV": {"barrier for hopping, in the easiest direction": {"PBEsol": 0.214, "r²SCAN+rVV10": 0.233, "RPBE": 0.21}, "adsorption energy": {"PBEsol": -5.002, "r²SCAN+rVV10": -4.771, "RPBE": -3.981}}, "agreement_between_methods": ["The barrier for hopping spans 0.023 eV among these 3 methods, or 11% of their mean size.", "The adsorption energy spans 1.021 eV among these 3 methods, or 22% of their mean size.", "They agree on the sign of each energy that more than one of them gives."], "rates_per_second": {"about": "At 25, 100, 250 and 400 °C, for crossing one copy of that saddle from the site that its barrier counts from, by transition-state theory with no tunnelling or recrossing. Every method takes PBEsol's prefactors, which treat the adatom alone, on a held slab, as a quantum harmonic oscillator. The prefactors haven't been checked against measurements, and an error of 0.1 eV in a barrier changes a rate 49-fold at 25 °C and 5.6-fold at 400 °C.", "hopping, in the easiest direction": {"prefactor": "2.0e12, 2.0e12, 2.0e12, 2.0e12 (from vibrations of 2.6, 2.6 and 5.5 THz at the site, and 3.3 and 5.5 THz across the saddle)", "PBEsol": "4.8e8, 2.6e9, 1.7e10, 5.0e10", "r²SCAN+rVV10": "2.3e8, 1.4e9, 1.1e10, 3.6e10", "RPBE": "5.7e8, 2.9e9, 1.9e10, 5.4e10", "fastest_over_slowest": "2.4, 2, 1.7, 1.5"}}, "routes_in_PBEsol": {"barrier for hopping, in the easiest direction": "Routes of this height span the whole plane. On the corrected potential one of them has 2 moves, of 1.5 and 1.5 Å, and advances by (1.3, 2.3) Å."}, "sites_and_saddles_in_PBEsol": {"lowest site": {"place": "an hcp hollow (above an atom of the second layer)", "nearest_neighbours_A": "3 Rh at 2.56", "height_over_the_clean_slab's_outermost_atom_A": 2.05, "most_displaced_atom_of_the_slab": "Rh, by 0.08 Å", "adatom's_Bader_charge_e": 0.47, "adatom's_Hirshfeld_moment_muB": 0.0, "change_in_the_work_function_eV": -0.28, "atoms_around_the_adatom_A": "Sb 0.00 0.00 0.00; Rh -1.39 0.80 -2.00; Rh 1.39 0.80 -2.00; Rh 0.00 -1.60 -2.00; Rh 0.00 3.11 -2.04; Rh -2.69 -1.55 -2.04; Rh 2.69 -1.55 -2.04; Rh 0.00 0.00 -4.18"}, "saddle of the hop": {"energy_over_the_lowest_site_eV": 0.214, "place": "a bridge", "nearest_neighbours_A": "2 Rh at 2.50", "height_over_the_clean_slab's_outermost_atom_A": 2.06, "most_displaced_atom_of_the_slab": "Rh, by 0.09 Å", "adatom's_Bader_charge_e": 0.44, "adatom's_Hirshfeld_moment_muB": 0.0, "change_in_the_work_function_eV": -0.29, "adatom's_rough_share_of_the_motion_along_the_path": 0.92, "atoms_around_the_adatom_A": "Sb 0.00 0.00 0.00; Rh 1.42 0.00 -2.06; Rh -1.42 0.00 -2.06; Rh 0.00 2.28 -1.98; Rh 0.00 -2.31 -1.97; Rh 2.69 2.32 -2.05; Rh -2.69 2.32 -2.05; Rh -2.69 -2.34 -2.06; Rh 2.69 -2.34 -2.06"}, "other site 1": {"energy_over_the_lowest_site_eV": 0.008, "place": "an fcc hollow (above no atom of the second layer)", "nearest_neighbours_A": "3 Rh at 2.56", "height_over_the_clean_slab's_outermost_atom_A": 2.07, "most_displaced_atom_of_the_slab": "Rh, by 0.06 Å", "adatom's_Bader_charge_e": 0.47, "adatom's_Hirshfeld_moment_muB": 0.0, "change_in_the_work_function_eV": -0.28, "atoms_around_the_adatom_A": "Sb 0.00 0.00 0.00; Rh 1.37 -0.79 -2.02; Rh -1.37 -0.79 -2.02; Rh 0.00 1.58 -2.02; Rh 2.69 1.56 -2.05; Rh -2.69 1.56 -2.05; Rh 0.00 -3.11 -2.05"}}, "clean_surface": {"work_function_eV": {"PBEsol": 5.29, "r²SCAN+rVV10": 5.21, "RPBE": 4.95}, "top_layer's_d_band_centre_from_the_Fermi_level_eV": {"PBEsol": {"Rh": -1.87}}, "largest_Hirshfeld_moment_of_an_atom_muB": {"PBEsol": 0.0, "r²SCAN+rVV10": 0.5, "RPBE": 0.0}}, "free_atom": {"moment_muB": {"PBEsol": 3.0, "r²SCAN+rVV10": 3.0, "RPBE": 3.0}}, "notes_on_the_results": {"doubts": ["The clean slab is magnetic in r²SCAN+rVV10 (up to 0.50 μB on an atom), but not in PBEsol and RPBE. That magnetism may be an error of the functional, which its values then carry."]}, "run_times": ["r²SCAN+rVV10 relaxation of a bulk metal in the DFT code (1 atoms): 9 s on 8 vCPUs (AMD EPYC).", "r²SCAN+rVV10 relaxation of a clean slab (64 atoms): 1,197 s on 16 vCPUs (AMD EPYC).", "PBEsol relaxation of a bulk metal in the DFT code (1 atoms): 8 s on 8 vCPUs (AMD EPYC).", "PBEsol relaxation of a clean slab, 2 runs (64 atoms): 31 to 162 s each on 16 vCPUs (AMD EPYC).", "search for sites and paths on the learned potential PET-MAD-S v1.6.0 (65 atoms): 203 s on 8 vCPUs (AMD EPYC).", "PBEsol single points that steer the search in the DFT code, 2 runs (65 atoms): 10 to 13 s each on one H100.", "search for sites and paths on the learned potential PET-MAD-S v1.6.0, corrected to the DFT points so far, 2 runs (65 atoms): 170 to 353 s each on 8 vCPUs (AMD EPYC).", "PBEsol points that settle a minimum, and its search for lower states, in the DFT code, 2 runs (65 atoms): 50 to 67 s each on one H100.", "PBEsol points that settle a saddle, and its search for lower states, in the DFT code (65 atoms): 34 s on one H100.", "PBEsol single point of a clean slab, with the search for lower states, in the DFT code (64 atoms): 168 s on 16 vCPUs (AMD EPYC).", "PBEsol states of a free atom in the DFT code (1 atoms): 12 s on 8 vCPUs (AMD EPYC).", "PBEsol single points for the adatom's vibrations in the DFT code, 2 runs (65 atoms): 17 to 18 s each on one H100.", "r²SCAN+rVV10 single point of a clean slab, with the search for lower states, in the DFT code (64 atoms): 282 s on 16 vCPUs (AMD EPYC).", "r²SCAN+rVV10 states of a free atom in the DFT code (1 atoms): 40 s on 8 vCPUs (AMD EPYC).", "r²SCAN+rVV10 points that settle a minimum, and its search for lower states, in the DFT code, 2 runs (65 atoms): 33 to 34 s each on one H100.", "r²SCAN+rVV10 points that settle a saddle, and its search for lower states, in the DFT code (65 atoms): 46 s on one H100.", "RPBE relaxation of a bulk metal in the DFT code (1 atoms): 8 s on 8 vCPUs (AMD EPYC).", "RPBE relaxation of a clean slab, 2 runs (64 atoms): 42 to 255 s each on 16 vCPUs (AMD EPYC).", "RPBE single point of a clean slab, with the search for lower states, in the DFT code (64 atoms): 211 s on 16 vCPUs (AMD EPYC).", "RPBE states of a free atom in the DFT code (1 atoms): 14 s on 8 vCPUs (AMD EPYC).", "RPBE points that settle a minimum, and its search for lower states, in the DFT code, 2 runs (65 atoms): 31 to 45 s each on one H100.", "RPBE points that settle a saddle, and its search for lower states, in the DFT code (65 atoms): 32 s on one H100."]}